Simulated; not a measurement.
{"formula": "CuAlS2", "space_group": "I-42d", "property": "dielectric response", "method": {"name": "r²SCAN perturbation theory, at 0 K", "program": "dft", "known_error": "In our tests against measurements, in r²SCAN, electronic permittivities over 5, in transition metals' compounds, were typically 16% too high (12 crystals), and static ones under 20 in those compounds were 13% off (10, mostly measured at room temperature)."}, "notes": ["Our six compounds of Cu had electronic permittivities 15 to 38% too high.", "The indices and the reflectance, at normal incidence, hold well below the gap and above the vibrations, and the polarisability is by Clausius and Mossotti's relation. A single permittivity is a mean over directions, and the single index and the reflectance follow from the mean electronic permittivity. The principal indices are listed lowest first, and the birefringence is their spread.", "Tensors have x along a and y in the plane of a and b, and a Born tensor is that of the atom at its site's listed position, with a row for each direction of the field.", "The listed frequencies are harmonic, at Γ and transverse, with each degenerate set given once. Stability away from Γ wasn't calculated.", "The static permittivity is for a cell that keeps its shape, so it leaves out any part from a piezoelectric strain.", "The remaining notes are on the crystal's structure and ground state.", "r²SCAN puts Cu's and Ag's filled d levels too high, so such a compound's gap is typically 0.6 to 1.1 eV too narrow, and can close."], "values": {"static_permittivity": 7.92, "electronic_permittivity": 6.0, "ionic_permittivity": 1.92, "refractive_index": 2.45, "principal_refractive_indices": [2.435, 2.457, 2.457], "birefringence": 0.021, "reflectance_below_the_gap": 0.177, "electronic_polarisability_Å3_per_formula_unit": 11.0, "static_permittivity_tensor": [[7.83, 0, 0], [0, 7.83, 0], [0, 0, 8.08]], "electronic_permittivity_tensor": [[6.03, 0, 0], [0, 6.03, 0], [0, 0, 5.93]], "born_charges_e": [{"site": "Cu", "mean": 0.62, "tensor": [[0.62, -0.09, 0], [0.09, 0.62, 0], [0, 0, 0.6]]}, {"site": "Al", "mean": 2.68, "tensor": [[2.66, 0.02, 0], [-0.02, 2.66, 0], [0, 0, 2.71]]}, {"site": "S", "mean": -1.65, "tensor": [[-1.56, 0, 0], [0, -1.72, 0.62], [0, 0.61, -1.66]]}], "infrared_active_frequencies_cm-1": [82, 118, 144, 215, 268, 271, 430, 438, 442], "permittivity_that_each_adds": [0.0, 0.02, 0.03, 0.03, 0.16, 0.25, 0.2, 0.78, 0.44], "other_optical_frequencies_cm-1": [107, 263, 293, 319, 370, 440], "highest_polar_longitudinal_frequency_cm-1": 492}, "measured": ["The measured highest Raman-active phonon that isn't an LO mode is 446 cm⁻¹, at room temperature, by Raman scattering, on a single crystal (Bairamov et al., Journal of Applied Physics, 1996).", "The measured static permittivity is 7.78, a mean over directions (quoted by Petousis et al., Scientific Data, 2017).", "A measured frequency includes anharmonicity, which a harmonic one leaves out, and a mode that the measurement doesn't see can lie higher.", "A static permittivity can change greatly with temperature where a phonon is soft.", "Measured: refractive index 2.4 (chalcopyrite).", "Measured: static permittivity 7."], "structure": {"cell": {"a": 5.294, "c": 10.478}, "sites": [["Cu", "4a", 0, 0, 0], ["Al", "4b", 0, 0, 0.5], ["S", "8d", 0.2568, 0.25, 0.125]], "relaxed_in": "r²SCAN", "starting_structure": "a measured one from the Crystallography Open Database"}, "ground_state": {"method": "r²SCAN", "program": "dft", "energy_above_hull_meV_per_atom": 0, "magnetic_order": "none"}, "notes_on_the_results": {"notes": ["Of the 1.92 that the ions add to the mean permittivity, 0.78 comes from the vibration at 438 cm⁻¹ (kinetic energy 53% Al and 47% S), 0.44 from that at 442 cm⁻¹ (54% S and 46% Al) and 0.25 from that at 271 cm⁻¹ (79% S and 12% Cu). The lowest vibration that adds 0.1 or more is at 268 cm⁻¹ (83% S and 15% Cu), and adds 0.16. The polar vibrations' mean frequency, weighted by what each adds and taken over inverse squares, is 375 cm⁻¹. That leaves out those under 268 cm⁻¹, which together add only 0.08.", "The lowest optical vibration's kinetic energy is 81% Cu and 16% S, and the highest one's 54% S and 46% Al."]}, "run_times": {"this_property": ["r²SCAN DFPT Γ-point phonons, permittivity and Born charges with their ground state (8 atoms, 5×5×5 k-mesh, 6×6×6 k-mesh for the field's response in a reduced basis): 66 s on 16 vCPUs (AMD EPYC)."]}}